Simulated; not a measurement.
{"formula": "InRu2O6", "space_group": "P-3m1", "property": "surface energy and work function", "of": {"face": "(0 0 0 1)", "termination": "In, with 3 O at 1.26 Å beneath it as cut"}, "method": {"name": "r²SCAN on a slab", "program": "dft", "known_error": "In our r²SCAN tests on four faces of Fe and Ni, work functions were 0.25 to 1.0 eV too low, and Fe's mean surface energy matched measurement; other magnets' are untested."}, "notes": ["The slab was started in the crystal's magnetic order, and no other was tried at the face.", "The surface stress is rough: in our test on one face of a metal, it went from 0.8 to 1.9 N/m with the mesh and the thickness.", "The moments are sizes, for each element's outermost atoms, however deep those lie. Each is within a sphere whose radius is about 0.4 of its atom's shortest bond, so a change in that bond at the face changes the value by that alone.", "The cut isn't flat, but goes round some atoms.", "The cut breaks 9.0 In–O (2.16 Å) bonds per nm², for the two new faces together.", "The slab is bare and stoichiometric. A learned potential (PET-OMat) chose its cut and starting positions, from which r²SCAN relaxed it. A reconstruction may have been missed, and no other thickness was tried.", "The remaining notes are on the crystal's structure and ground state.", "Without a U, r²SCAN can turn an insulating oxide or halide with moments into a metal.", "r²SCAN can give a metal moments that are too large, or that the real one lacks, and can choose the wrong order."], "caution": "The crystal's structure or ground state is in some doubt; see the notes after the results.", "values": {"surface_energy_J_per_m2": 0.87, "work_function_eV": 5.87, "tensile_surface_stress_averaged_over_directions_N_per_m": 0.4, "outer_atoms_move_out_from_slab_middle_A": {"In": 0.11}, "moment_within_spheres_of_topmost_atoms_μB": {"Ru": 0.74}, "their_moment_within_spheres_in_the_crystal_μB": {"Ru": 0.64}}, "structure": {"cell": {"a": 8.752, "c": 4.908}, "sites": [["In", "1a", 0, 0, 0], ["In", "2d", "1/3", "2/3", 0.4813], ["Ru", "6g", 0.3581, 0, 0], ["O", "6i", 0.127, 0.873, 0.8086], ["O", "6i", 0.2228, 0.7772, 0.2052], ["O", "6i", 0.4492, 0.5508, 0.7385]], "relaxed_in": "r²SCAN", "starting_structure": "a calculated one from the Alexandria database", "slab": {"atoms": 108, "thickness_A": 19.6, "surface_cell": {"a": 8.75, "b": 8.75, "gamma": 120.0}}}, "ground_state": {"method": "r²SCAN", "program": "dft", "energy_above_hull_meV_per_atom": 78, "magnetic_order": "antiferromagnetic"}, "notes_on_the_results": {"notes": ["Another cut of this face gives 0.8 J/m².", "The remaining notes are on the crystal's structure and ground state.", "The ground state leaves out spin–orbit coupling, which is strong on Ru, and can change or remove the moments, and with them the order and any gap."]}, "run_times": {"this_property": ["The learned potential PET-OMat, first guess at the structure, which DFT may not use (54 atoms): 9 s on 4 vCPUs (Intel Xeon).", "The learned potential PET-OMat, screening and relaxations of candidate slabs, 6 runs: from 11 s (at most 96 atoms) to 6.7 min (at most 155 atoms, 4 faces) on 16 vCPUs (AMD EPYC), summing to 15 min.", "r²SCAN relaxation in a fixed cell, 4 runs (108 atoms, spin-polarised, cell with vacuum): from 1.9 min (25 k-points, 6 steps) to 10 min (20 k-points, 11 steps) on 16 vCPUs (AMD EPYC), summing to 21 min.", "r²SCAN single point, 7 runs (spin-polarised): from 49 s (54 atoms, 7×7×7 k-mesh) to 8.7 min (108 atoms, 42 k-points, cell with vacuum) on 16 vCPUs (AMD EPYC), summing to 30 min.", "Together these used 18 vCPU-hours.", "These runs were for 4 cuts of its faces together."]}}